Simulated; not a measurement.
{"formula": "YTa2Fe2", "space_group": "I4/mmm", "property": "magnetic moments under pressure", "method": {"name": "r²SCAN, from cells of slightly less and more volume with the shape and atoms relaxed, at 0 K", "program": "dft", "known_error": "In our tests of r²SCAN on three strongly magnetic metals, the net moment's fall with pressure was within 12% of the measured one in two of them, but three times too small in YFe₂, and in 29 crystals whose d ln m/d ln V was 1 or more, another meta-GGA found no magnetic order in half, and typically differed by a factor of two in the rest."}, "notes": ["The values leave out spin–orbit coupling.", "The remaining notes are on the crystal's structure and ground state.", "r²SCAN puts the magnetic metals Cr, Fe and Co too low in energy beside many of their compounds, so one that has been made can seem unstable, most of all where that element is among its competing phases.", "r²SCAN can give a metal moments that are too large, or that the real one lacks, and can choose the wrong order."], "values": {"log_moment_slope_with_log_volume": 6.95, "hydrostatic_bulk_modulus_GPa": 120}, "structure": {"cell": {"a": 4.229, "c": 10.011}, "sites": [["Y", "2a", 0, 0, 0], ["Ta", "4d", 0, 0.5, 0.25], ["Fe", "4e", 0, 0, 0.3878]], "relaxed_in": "r²SCAN", "starting_structure": "a calculated one from the Alexandria database"}, "ground_state": {"method": "r²SCAN", "program": "dft", "energy_above_hull_meV_per_atom": 196, "magnetic_order": "antiferromagnetic"}, "notes_on_the_results": {"notes": ["With 2% less and more volume (steps of 0.02 in ln V), and the shape and atoms relaxed, in the same magnetic order, the pressure changes by +2.51 and −2.30 GPa, which is a bulk modulus of 120 GPa. Each 1% of volume changes a by 0.24% and c by 0.52%.", "The integral of the spin density's size, which is 0.67 μB per atom, changes by −14.85% when squeezed and by +12.94% when stretched, so d ln m/d ln V is 6.95."]}, "run_times": {"this_property": ["r²SCAN relaxation in a fixed cell, 5 runs (5 atoms, 972 k-points, spin-polarised): from 23 s (1 step) to 39 s (3 steps) on 16 vCPUs (Intel Xeon), summing to 2.7 min."]}}